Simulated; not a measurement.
{"formula": "LiMn2ZrSe6", "space_group": "P-3m1", "property": "magnetic ground state among collinear orders", "method": {"name": "r²SCAN+rVV10", "program": "dft", "known_error": "On metals of V to Ni other than oxides and halides in our tests, it told rightly whether a magnet has a net moment or is an antiferromagnet in 82 of 96, made strong magnets' net moments 14% too large on average, and gave moments to 13 of 22 that have no magnetic order. Its competing phases and elements may have used any of our builds. Put on one zero, their energies agreed within 0.13 meV per atom in nine of ten, but about one magnetic run in fifty ended in another state."}, "notes": ["The moments are spins alone, and a site's is that within a sphere whose radius is about 0.4 of its atom's shortest bond.", "A label such as Se1 counts that element's sites, in the structure's order.", "The polarisation is averaged over about 0.1 eV.", "Without a U, r²SCAN+rVV10 can turn an insulating sulfide or selenide with moments into a metal, as r²SCAN did GaV₄S₈ in our tests, though most such metals had no gap in HSE06 either.", "r²SCAN+rVV10 can give a metal moments that are too large, or that the real one lacks, and can choose the wrong order."], "caution": "Some of these results are doubtful; see the notes after them.", "structure": {"cell": {"a": 3.69, "c": 18.175}, "sites": [["Li", "1a", 0, 0, 0], ["Mn", "2c", 0, 0, 0.1714], ["Zr", "1b", 0, 0, 0.5], ["Se", "2d", "1/3", "2/3", 0.0906], ["Se", "2d", "1/3", "2/3", 0.4113], ["Se", "2d", "1/3", "2/3", 0.7548]], "relaxed_in": "r²SCAN+rVV10", "starting_structure": "a calculated one, made by putting other elements into a structure from the Materials Project or the Crystallography Open Database and relaxing it with the learned potential PET-OMat"}, "values": {"magnetic_order": "ferromagnetic", "kind_of_order_is_decided_in_this_method": false, "net_moment_μB_per_formula_unit": 7.0, "magnetisation_T": 0.38, "site_moments_μB": {"Mn": 3.67, "Se1": -0.1, "Se3": -0.19}, "spin_polarisation_at_fermi_level_percent": 100, "whole_band_gap_of_the_insulating_spin_eV": 0.52, "list_of_orders": [{"order": "parallel spins", "energy_meV_per_magnetic_atom": 0}, {"order": "spins opposed in none of the Mn–Mn pairs at 3.69 Å, none at 6.23 Å and all at 11.95 Å", "energy_meV_per_magnetic_atom": 1.6}, {"order": "spins opposed in none of the Mn–Mn pairs at 3.69 Å, all at 6.23 Å and none at 11.95 Å", "energy_meV_per_magnetic_atom": 57}, {"order": "spins opposed in 2/3 of the Mn–Mn pairs at 3.69 Å, all at 6.23 Å and all at 11.95 Å", "energy_meV_per_magnetic_atom": 59}]}, "ground_state": {"method": "r²SCAN+rVV10", "program": "dft", "energy_above_hull_meV_per_atom": 42}, "notes_on_the_results": {"notes": ["By their coarse meshes of k-points, the list's energies can be several meV off.", "The crystal's relaxation moved far from the starting structure.", "The magnetic order is undecided, since the lowest states are too close to rank with confidence. One of them has opposed spins and no net moment, and the values are for another.", "This is the lowest state found from 15 collinear starts. The list's distances and energies, per Mn, are from rougher runs with fewer k-points, on the structure relaxed from parallel spins. With the two compared states relaxed and with the full k-points, the best other state lies 1.1 meV per Mn higher. The list leaves out further states, from +59 up.", "It is a half-metal, with its gap in the minority spin."]}}